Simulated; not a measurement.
{"formula": "TlOsHCl6", "space_group": "Cm", "property": "effective masses", "method": {"name": "r²SCAN+rVV10 without spin–orbit coupling or phonons, as the bare bands' conductivity masses, averaged over each edge's carriers at 300 K", "program": "The DFT code and BoltzTraP2 26.3.1"}, "notes": ["A carrier's mass is the harmonic mean over directions.", "The distance to the next band is the least at one k-point, among the states within 0.1 eV of the edge.", "The masses are averaged over magnetic domains.", "Spin–orbit coupling on its heavy atoms can change the masses markedly.", "The moments are held in their order, which a real crystal may have lost at 300 K. Another order, even of nearly the same energy, can halve or double a heavy mass.", "The remaining notes are on the crystal's structure and ground state.", "Without a U, the gap in r²SCAN+rVV10 of a compound with moments on an open d shell can be several times too narrow.", "The magnetic orders were compared without spin–orbit coupling, which is strong on Os, and can change which is lowest.", "r²SCAN+rVV10 can choose the wrong magnetic order, or give one to a crystal that really has none."], "caution": "Some of these results are doubtful; see the notes after them.", "structure": {"cell": {"a": 11.276, "b": 6.862, "c": 5.982, "beta": 98.6}, "sites": [["Tl", "2a", 0, 0, 0], ["Os", "2a", 0.3855, 0, 0.2731], ["H", "2a", 0.3751, 0, 0.7601], ["Cl", "2a", 0.2751, 0, 0.5789], ["Cl", "2a", 0.4948, 0, 0.9687], ["Cl", "4b", 0.0102, 0.2581, 0.4486], ["Cl", "4b", 0.2603, 0.2401, 0.0938]], "relaxed_in": "r²SCAN+rVV10", "starting_structure": "a calculated one from the Alexandria database"}, "values": {"electron_mass_mₑ": 9.5, "electron_masses_by_direction_mₑ": {"at 4° from a": 5.7, "along b": 8.6, "at 4° from the normal to the ab plane": 43}, "electron_density_of_states_mass_mₑ": 9.8, "effective_density_of_conduction_states_at_300_K_per_cm3": 7.7e+20, "distance_to_the_next_conduction_band_of_its_spin_eV": 0.11, "hole_mass_mₑ": 4.5, "hole_masses_by_direction_mₑ": {"at 6° from [101]": 3.3, "at 27° from c": 3.5, "along b": 11}, "hole_density_of_states_mass_mₑ": 4.7, "effective_density_of_valence_states_at_300_K_per_cm3": 2.5e+20, "distance_to_the_next_valence_band_of_its_spin_eV": 0.41}, "ground_state": {"method": "r²SCAN+rVV10", "program": "dft", "energy_above_hull_meV_per_atom": 55, "magnetic_order": "antiferromagnetic"}, "notes_on_the_results": {"notes": ["The gap of these bands, 0.48 eV, is well under HSE06's, 1.55, so their edges may be other states than the real ones, or have other shapes.", "The magnetic cell is twice as large as the crystal's primitive cell. That folds the bands, so the next band can be the same one, brought from another wavevector.", "The remaining notes are on the crystal's structure and ground state.", "The crystal's relaxation began in space group P1 with 9 atoms in the primitive cell, and ended within 0.03 Å of the higher symmetry of space group Cm."], "on_the_method": {"known_error": "We have no test on magnets or on bands as narrow as its electrons' and holes', whose masses depend strongly on the functional, and whose real carriers often hop as small polarons."}}, "run_times": {"this_property": ["r²SCAN+rVV10 single point with band energies, 5 runs (18 atoms, 90 k-points, spin-polarised): from 60 s to 94 s (both of those: bands at 320 k-points) on 16 vCPUs, summing to 6.3 min.", "BoltzTraP2, band interpolation and Boltzmann transport (18 atoms, 8 bands, 340 irreducible k-points): 3 s on 4 vCPUs (AMD EPYC).", "Together these used 1.7 vCPU-hours."]}}